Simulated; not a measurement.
{"formula": "Bi3Al5O12", "space_group": "Ia-3d", "property": "point defect", "of": {"defect": "O vacancy"}, "method": {"name": "HSE06 supercell at one k-point, with the atoms held where r²SCAN left them after a search in PBEsol, and corrected for its size", "program": "VASP 6.6.1, with our DFT code for the band gap and the permittivities, and pydefect 0.10.1 for the correction", "known_error": "Seven anion vacancies' levels were 0.5 eV from measured ones on average."}, "notes": ["Only the nearest neighbours are listed, so longer bonds may be left out.", "In such a compound of Bi, HSE06's gap may be too wide as well as too narrow, and the levels' depths err with it.", "The remaining notes are on the crystal's structure and ground state.", "With spin–orbit coupling a gap in r²SCAN is usually too narrow, so it needn't be nearer the real one than the gap without."], "caution": "Some of these results are doubtful; see the notes after them.", "values": {"host_band_gap_eV": 4.36, "stable_charges": [2, 0, -2], "further_charges_may_be_stable": true, "transition_levels": [{"charges": "+2/0", "above_valence_band_eV": 2.55, "below_conduction_band_eV": 1.81}, {"charges": "0/-2", "above_valence_band_eV": 3.23, "below_conduction_band_eV": 1.13}]}, "structure": {"cell": {"a": 12.269}, "sites": [["Bi", "24c", 0.125, 0, 0.25], ["Al", "16a", 0, 0, 0], ["Al", "24d", 0.375, 0, 0.25], ["O", "96h", 0.0343, 0.0464, 0.6468]], "relaxed_in": "r²SCAN", "starting_structure": "a calculated one from the Alexandria database"}, "ground_state": {"method": "r²SCAN", "program": "our DFT code", "energy_above_hull_meV_per_atom": 59, "magnetic_order": "none"}, "notes_on_the_results": {"notes": ["Charges from +2 to −4 were calculated, in a supercell of 80 atoms whose images lie 10.6 Å apart. There, at one mean-value k-point, away from Γ, VASP relaxed 20 defect structures with PBEsol, and then, with r²SCAN, the best at each charge that the defect held. A relaxation stops, often at its first step in the second functional, once it is predicted to gain under 4 meV more in the first or 8 meV in the second, and that gain is counted. One that runs out of steps may have up to 50 meV left. The size correction (after Kumagai and Oba) uses a static permittivity of 35.", "VASP then ran HSE06 on seven of the defect's structures and on the perfect cell, with the atoms held. Those are the states that were stable in r²SCAN or might become so, and the hybrid hasn't tested any other charge. The valence-band top is the perfect cell's highest level, moved by r²SCAN's step from its k-point to the true top, and the gap of 4.4 eV is HSE06's by our DFT code. These values leave out spin–orbit coupling, which narrows the ground state's gap by 0.53 eV.", "The study in r²SCAN has these doubts. A charge more negative than −2 would be unusual for this defect, and isn't counted. Whether a charge more negative than −2 is stable isn't known, since that turns on an energy that this method can't give. The hybrid ran only on its structures, so a level beside a charge of −3 isn't settled here either.", "As the Fermi level rises through the gap, the defect's charge seems to go from +2 to 0, then −2, then −4. (+2/0) lies 2.55 eV above the valence-band top and 1.81 eV below the conduction-band bottom. It takes more than one electron at once (negative U), and there the charge +1 lies 0.32 eV higher. (0/−2) lies 3.23 eV above the valence-band top and 1.13 eV below the conduction-band bottom. It takes more than one electron at once (negative U), and there the charge −1 lies 0.22 eV higher. (−2/−4) isn't settled, and came out 3.82 eV above the valence-band top and 0.54 eV below the conduction-band bottom. It takes more than one electron at once, but there the charge −3 lies 0.01 eV higher, so near that a negative U isn't shown.", "Counting from the valence-band top, the study from r²SCAN's energies, in the same gap, has (+2/0) at 2.49 eV; (0/−2) at 3.34 eV; (−2/−3) at 3.88 eV; (−3/−4) at 3.94 eV. Not all of that study's levels are settled.", "At a charge of +2, one Al atom nearby moves 1.0 Å away from the site, and then has 4 O at 1.73 to 1.90 Å. At a charge of 0, its 2 nearest Al (at first 1.78 to 1.93 Å away) move by up to 0.2 Å outwards. At a charge of −2, its 2 nearest Al (at first 1.78 to 1.93 Å away) move about 0.2 Å outwards. At a charge of −4, its 2 nearest Al (at first 1.78 to 1.93 Å away) move about 0.2 Å outwards.", "At a charge of −4 the defect has more electrons than its kind usually holds. The extra electrons may be trapped on the host's atoms beside it, and no run shows whether they would be lower if trapped far away.", "The remaining notes are on the crystal's structure and ground state.", "The ground state's band edges weren't searched for again with spin–orbit coupling, so its gap with that may be too wide.", "Without spin–orbit coupling, a wide gap in r²SCAN of an oxide of Bi is typically within about 10% of the measured edge of absorption."]}, "run_times": {"this_property": ["Our DFT code, r²SCAN single point (80 atoms, 3×3×3 k-mesh): 10 s on 16 vCPUs (AMD EPYC).", "Our DFT code, HSE06 single point (80 atoms, 2×2×2 k-mesh): 2.2 min on 32 vCPUs (AMD EPYC).", "Our DFT code, r²SCAN single point with band energies (80 atoms, 3×3×3 k-mesh, bands at 4 k-points): 12 s on 16 vCPUs (AMD EPYC).", "Our DFT code, r²SCAN DFPT Γ-point phonons, permittivity and Born charges with their ground state (80 atoms, 3×3×3 k-mesh, further k-points of its own for the field's response): 4.6 min on 16 vCPUs (AMD EPYC).", "pydefect, finite-size charge corrections, 28 runs: 1 to 3 s each on 4 vCPUs, summing to 63 s.", "Its runs, timed or not, include those on the perfect crystal, and the semilocal search for the defect's structures."]}}